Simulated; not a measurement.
{"formula": "ZnGeN2", "space_group": "Pna2_1", "property": "surface energy and band edges", "of": {"face": "(0 1 0)", "termination": "N, with ZnGe at 0.10 Å beneath it as cut"}, "method": {"name": "r²SCAN on a slab, with HSE06 for the band edges that are marked so", "program": "dft", "known_error": "In our tests on ten faces, ionisation energies were on average 0.4 eV off in HSE06 and 0.8 in r²SCAN, and up to 1.1 and 1.7 too low (MgO), and seven faces' affinities 0.3 and 0.4 eV off on average, and up to 0.9 and 1.2; the surface energy is untested."}, "notes": ["The band edges are the crystal's own, and leave out the face's states in the gap.", "The cut breaks 7.1 Ge–N (1.87 Å) and 7.1 Zn–N (2.03 Å) bonds per nm², for the two new faces together.", "The slab is bare and stoichiometric. A learned potential (PET-OMat) chose its cut and starting positions, from which r²SCAN relaxed it, with its middle held. A reconstruction may have been missed.", "The remaining notes are on the crystal's structure and ground state.", "The gap in r²SCAN is typically 20 to 30% too narrow, by our tests."], "structure": {"cell": {"a": 5.447, "b": 6.425, "c": 5.187}, "sites": [["Zn", "4a", 0.0837, 0.1245, 0], ["Ge", "4a", 0.0766, 0.6254, 0.0009], ["N", "4a", 0.0661, 0.61, 0.3596], ["N", "4a", 0.0979, 0.1403, 0.393]], "relaxed_in": "r²SCAN", "starting_structure": "a measured one from the Crystallography Open Database", "slab": {"atoms": 48, "thickness_A": 19.3, "surface_cell": {"a": 5.19, "b": 5.45, "gamma": 90.0}}}, "values": {"surface_energy_J_per_m2": 1.87, "ionisation_energy_eV": 6.29, "electron_affinity_eV": 4.0, "ionisation_energy_hse06_eV": 6.8, "electron_affinity_hse06_eV": 3.55, "gap_at_face_eV": 2.14, "filled_surface_states_above_valence_top_eV": 0.15, "tensile_surface_stress_averaged_over_directions_N_per_m": -0.6, "outer_atoms_move_out_from_slab_middle_A": {"N": 0.07}}, "ground_state": {"method": "r²SCAN", "program": "dft", "energy_above_hull_meV_per_atom": 0, "magnetic_order": "none"}, "run_times": {"this_property": ["The learned potential PET-OMat, first guess at the structure, which DFT may not use (16 atoms): 12 s on 4 vCPUs (AMD EPYC).", "The learned potential PET-OMat, screening and relaxations of candidate slabs, 3 runs (at most 128 atoms): from 59 s (1 face) to 5.7 min (13 faces) on 16 vCPUs, summing to 10 min.", "r²SCAN relaxation in a fixed cell, 6 runs (cell with vacuum): from 31 s (32 atoms, 12 k-points, 4 steps) to 4.8 min (80 atoms, 15 k-points, 4 steps) on 16 vCPUs (AMD EPYC), summing to 13 min.", "r²SCAN single point, 9 runs: from 6 s (16 atoms, 4×4×4 k-mesh) to 46 s (48 atoms, 8 k-points, cell with vacuum) on 4 vCPUs (AMD EPYC), summing to 2.9 min.", "r²SCAN single point, 7 runs: from 22 s (48 atoms, 16 k-points, cell with vacuum) to 30 min (80 atoms, 77 k-points, cell with vacuum) on 16 vCPUs (AMD EPYC), summing to 40 min.", "r²SCAN single point with band energies, 3 runs (cell with vacuum): from 80 s (48 atoms, 16 k-points, bands at 29 k-points) to 10 min (80 atoms, 24 k-points, bands at 22 k-points) on 16 vCPUs (AMD EPYC), summing to 15 min.", "r²SCAN single point with band energies (16 atoms, 54 k-points, bands at 1 k-point): 5 s on 4 vCPUs (AMD EPYC).", "HSE06 single point, 4 runs: from 38 s (16 atoms, 54 k-points) to 23 min (48 atoms, 8 k-points, cell with vacuum) on 16 vCPUs, summing to 30 min.", "Together these used 29 vCPU-hours.", "These runs were for 4 cuts of its faces together."]}}